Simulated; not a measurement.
{"formula": "RbHo(SeO4)2", "space_group": "P-3", "property": "effective masses", "method": {"name": "r²SCAN without spin–orbit coupling or phonons, as the bare bands' conductivity masses, averaged over each edge's carriers at 300 K", "program": "Our DFT code and BoltzTraP2 26.3.1"}, "notes": ["A carrier's mass is the harmonic mean over directions.", "The distance to the next band is the least at one k-point, among the states within 0.1 eV of the edge.", "Real 4f levels, which are left out, can lie within the gap, and then take the place of a band edge.", "The remaining notes are on the crystal's structure and ground state.", "Ho is calculated as trivalent, with its 4f electrons held in the core, so their moment and levels are left out. Its PAW file is pslibrary's, regenerated with an added f projector that was set by agreement with VASP.", "The gap in r²SCAN is usually too narrow, but the 4f levels that are left out, above all Pr's and Tb's, can really lie inside a wide gap, and make the real one narrower still."], "caution": "Some of these results are doubtful; see the notes after them.", "structure": {"cell": {"a": 5.388, "c": 8.444}, "sites": [["Rb", "1a", 0, 0, 0], ["Ho", "1b", 0, 0, 0.5], ["Se", "2d", "1/3", "2/3", 0.2686], ["O", "2d", "1/3", "2/3", 0.0776], ["O", "6g", 0.0775, 0.3566, 0.3374]], "relaxed_in": "r²SCAN", "starting_structure": "a calculated one from the Alexandria database"}, "values": {"electron_mass_mₑ": 0.62, "electron_masses_by_direction_mₑ": {"in the ab plane": 0.59, "along c": 0.68}, "electron_density_of_states_mass_mₑ": 0.6, "effective_density_of_conduction_states_at_300_K_per_cm3": 1.2e+19, "conduction_bottom_at": "Γ", "distance_to_the_next_conduction_band_eV": 1.22, "hole_mass_mₑ": 10, "hole_masses_by_direction_mₑ": {"in the ab plane": 9.2, "along c": 13}, "hole_density_of_states_mass_mₑ": 18, "effective_density_of_valence_states_at_300_K_per_cm3": 2e+21, "valence_top_at": "Γ", "distance_to_the_next_valence_band_eV": 0.0}, "ground_state": {"method": "r²SCAN", "program": "our DFT code", "energy_above_hull_meV_per_atom": 0, "magnetic_order_without_4f_moments": "none"}, "notes_on_the_results": {"notes": ["Two bands meet at the valence top, to within 5 meV."], "on_the_method": {"known_error": "We have no test on bands as narrow as its holes', whose masses depend strongly on the functional, and whose real carriers often hop as small polarons."}}, "run_times": {"this_property": ["Our DFT code, r²SCAN single point with band energies, 2 runs (12 atoms, 48 k-points): 6 s (bands at 1 k-point) and 19 s (bands at 52 k-points) on 4 vCPUs (Intel Xeon).", "Our DFT code, r²SCAN single point with band energies, 4 runs (12 atoms, 48 k-points): from 8 s (bands at 320 k-points) to 14 s (bands at 289 k-points) on 16 vCPUs, summing to 41 s.", "BoltzTraP2, band interpolation and Boltzmann transport (12 atoms, 6 bands, 443 irreducible k-points): 7 s on 4 vCPUs (AMD EPYC).", "Together these used 13 vCPU-minutes."]}}